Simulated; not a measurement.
{"material": "amorphous BeHfO₃ on GaN", "family": "amorphous insulators on GaN and silicon carbide", "design": {"channel": "GaN", "host": "Be", "guest": "Hf", "share": 0.5, "nitrogen": 0}, "what": "one periodic stack of amorphous BeHfO₃ and GaN(0001), with two interfaces", "formula": "Be24Ga120Hf24H18N120O81", "method": "Quenched from the melt with the learned potential PET-MAD, and partly relaxed in r²SCAN with the channel's inner planes held. The barriers use this stack's line-up, HSE06 edges for the channel, and dielectric-dependent PBE0 edges for the vibrating glass. The channel is two mirrored halves, whose backs are capped with hydrogen and face each other across a gap.", "check_against_measurements": {"summary": "Barriers for holes were compared with 18 photoemission values from three groups, mostly of simple oxides on GaN. A change of insulator within one group's values was 0.63 eV off, against 1.03 eV for predicting no change, but among the metal oxides alone it was hardly better than predicting no change. Barriers for electrons failed the same check (1.6 eV off, no better than no change), and oxynitrides, the interface's own dipole and the other properties are unchecked.", "properties": {"barrier for holes": {"bar": "missed, with an error in a change of 0.63 eV, where 0.5 was allowed and predicting no change gives 1.03", "least_change_taken_as_resolved": "0.65 eV"}}, "failed": {"barrier for electrons": "an error in a change of 1.63 eV, against a bar of 0.50 and 1.60 for predicting no change"}}, "known_limit": "Against 12 measured cases on GaN and SiC, ten of this method's conduction edges were within about 0.8 eV, as often high as low. MgO's was about 3 eV too low, and that of an oxide of Al and Ti 1.5 eV too high. So a change in the barrier for electrons between insulators was no better than predicting none.", "caveats": ["By our own rule, a cell is partly crystallised if its cations' strongest Bragg peak is over half a perfect crystal's. Glassy ones have 0.15 to 0.4 of it, and some lie between.", "The hybrid's gaps of these glasses can miss those of real films by about 2 eV either way. Silica's is 9.9 eV against a measured 8.9 (Afanas'ev and Stesmans, 2000), and MgO's barriers on GaN are 2.3 eV for holes and 0.1 for electrons, against a measured 1.2 and 2.8 (Supardan and colleagues, 2019)."], "against_photoemission": "This very pair wasn't compared. In the check's HfO₂ on GaN, the barrier for holes is 0.31 eV above the median of 2 series of measurements (whose values span 1.3 eV). This design may miss by another amount.", "quench_ps": 14.1, "partly_crystallised": false, "strongest_bragg_peak_of_the_cations": 0.173, "barriers_ev": {"electrons": 1.838, "holes": 1.553}, "r2scan_gap_at_one_k_point_ev": 2.41, "largest_force_left_ev_angstrom": 0.085, "structure_from_learned_potential": {"lattice_angstrom": [[9.567, 5.524, 0.0], [-9.567, 5.524, 0.0], [0.0, 0.0, 44.933]], "sites_fractional": [["Ga", 0.0072, 0.5013, 0.6269], ["Ga", 0.168, 0.8322, 0.6263], ["Ga", 0.001, 0.0011, 0.6232], ["Ga", 0.1668, 0.3314, 0.624], ["Ga", 0.336, 0.6711, 0.6196], ["Ga", 0.3326, 0.1654, 0.625], ["Ga", 0.4984, 0.5021, 0.6252], ["Ga", 0.6621, 0.8291, 0.6237], ["Ga", 0.5058, 0.9991, 0.6243], ["Ga", 0.6629, 0.3264, 0.626], ["Ga", 0.8295, 0.6667, 0.6256], ["Ga", 0.8352, 0.1675, 0.6233], ["N", 0.1632, 0.6675, 0.6095], ["N", 0.3356, 0.9992, 0.6118], ["N", 0.1696, 0.1673, 0.6095], ["N", 0.3319, 0.499, 0.61], ["N", 0.504, 0.8372, 0.6071], ["N", 0.4995, 0.334, 0.6114], ["N", 0.6644, 0.6634, 0.6092], ["N", 0.8319, 0.9977, 0.6104], ["N", 0.669, 0.1673, 0.6094], ["N", 0.8343, 0.4975, 0.6138], ["N", 0.0008, 0.8318, 0.6113], ["N", 0.0025, 0.3354, 0.6102], ["Ga", 0.165, 0.6668, 0.5664], ["Ga", 0.3336, 0.9994, 0.5675], ["Ga", 0.1675, 0.167, 0.5664], ["Ga", 0.3336, 0.4993, 0.5664], ["Ga", 0.5015, 0.8348, 0.5653], ["Ga", 0.5002, 0.3337, 0.5674], ["Ga", 0.6662, 0.6661, 0.5665], ["Ga", 0.8327, 0.9993, 0.5667], ["Ga", 0.6668, 0.1667, 0.5665], ["Ga", 0.8337, 0.4994, 0.5682], ["Ga", 0.0002, 0.8327, 0.5673], ["Ga", 0.0006, 0.3343, 0.5668], ["N", 0.0, 0.5, 0.5524], ["N", 0.1667, 0.8333, 0.5524], ["N", 0.0, 0.0, 0.5524], ["N", 0.1667, 0.3333, 0.5524], ["N", 0.3333, 0.6667, 0.5524], ["N", 0.3333, 0.1667, 0.5524], ["N", 0.5, 0.5, 0.5524], ["N", 0.6667, 0.8333, 0.5524], ["N", 0.5, 0.0, 0.5524], ["N", 0.6667, 0.3333, 0.5524], ["N", 0.8333, 0.6667, 0.5524], ["N", 0.8333, 0.1667, 0.5524], ["Ga", 0.0, 0.5, 0.5088], ["Ga", 0.1667, 0.8333, 0.5088], ["Ga", 0.0, 0.0, 0.5088], ["Ga", 0.1667, 0.3333, 0.5088], ["Ga", 0.3333, 0.6667, 0.5088], ["Ga", 0.3333, 0.1667, 0.5088], ["Ga", 0.5, 0.5, 0.5088], ["Ga", 0.6667, 0.8333, 0.5088], ["Ga", 0.5, 0.0, 0.5088], ["Ga", 0.6667, 0.3333, 0.5088], ["Ga", 0.8333, 0.6667, 0.5088], ["Ga", 0.8333, 0.1667, 0.5088], ["N", 0.1667, 0.6667, 0.4946], ["N", 0.3333, 1.0, 0.4946], ["N", 0.1667, 0.1667, 0.4946], ["N", 0.3333, 0.5, 0.4946], ["N", 0.5, 0.8333, 0.4946], ["N", 0.5, 0.3333, 0.4946], ["N", 0.6667, 0.6667, 0.4946], ["N", 0.8333, 1.0, 0.4946], ["N", 0.6667, 0.1667, 0.4946], ["N", 0.8333, 0.5, 0.4946], ["N", 0.0, 0.8333, 0.4946], ["N", 1.0, 0.3333, 0.4946], ["Ga", 0.1667, 0.6667, 0.451], ["Ga", 0.3333, 1.0, 0.451], ["Ga", 0.1667, 0.1667, 0.451], ["Ga", 0.3333, 0.5, 0.451], ["Ga", 0.5, 0.8333, 0.451], ["Ga", 0.5, 0.3333, 0.451], ["Ga", 0.6667, 0.6667, 0.451], ["Ga", 0.8333, 1.0, 0.451], ["Ga", 0.6667, 0.1667, 0.451], ["Ga", 0.8333, 0.5, 0.451], ["Ga", 0.0, 0.8333, 0.451], ["Ga", 1.0, 0.3333, 0.451], ["N", 0.0, 0.5, 0.4368], ["N", 0.1667, 0.8333, 0.4368], ["N", 0.0, 0.0, 0.4368], ["N", 0.1667, 0.3333, 0.4368], ["N", 0.3333, 0.6667, 0.4368], ["N", 0.3333, 0.1667, 0.4368], ["N", 0.5, 0.5, 0.4368], ["N", 0.6667, 0.8333, 0.4368], ["N", 0.5, 0.0, 0.4368], ["N", 0.6667, 0.3333, 0.4368], ["N", 0.8333, 0.6667, 0.4368], ["N", 0.8333, 0.1667, 0.4368], ["Ga", 0.0, 0.5, 0.3932], ["Ga", 0.1667, 0.8333, 0.3932], ["Ga", 0.0, 0.0, 0.3932], ["Ga", 0.1667, 0.3333, 0.3932], ["Ga", 0.3333, 0.6667, 0.3932], ["Ga", 0.3333, 0.1667, 0.3932], ["Ga", 0.5, 0.5, 0.3932], ["Ga", 0.6667, 0.8333, 0.3932], ["Ga", 0.5, 0.0, 0.3932], ["Ga", 0.6667, 0.3333, 0.3932], ["Ga", 0.8333, 0.6667, 0.3932], ["Ga", 0.8333, 0.1667, 0.3932], ["N", 0.1667, 0.6667, 0.379], ["N", 0.3333, 1.0, 0.379], ["N", 0.1667, 0.1667, 0.379], ["N", 0.3333, 0.5, 0.379], ["N", 0.5, 0.8333, 0.379], ["N", 0.5, 0.3333, 0.379], ["N", 0.6667, 0.6667, 0.379], ["N", 0.8333, 1.0, 0.379], ["N", 0.6667, 0.1667, 0.379], ["N", 0.8333, 0.5, 0.379], ["N", 0.0, 0.8333, 0.379], ["N", 1.0, 0.3333, 0.379], ["H", 0.3333, 1.0, 0.3563], ["H", 0.1667, 0.1667, 0.3563], ["H", 0.3333, 0.5, 0.3563], ["H", 0.5, 0.8333, 0.3563], ["H", 0.6667, 0.6667, 0.3563], ["H", 0.6667, 0.1667, 0.3563], ["H", 0.8333, 0.5, 0.3563], ["H", 0.0, 0.8333, 0.3563], ["H", 1.0, 0.3333, 0.3563], ["Ga", 0.0002, 0.4984, 0.0008], ["Ga", 0.1724, 0.8398, 0.0019], ["Ga", 0.9876, 0.9877, 0.0003], ["Ga", 0.1632, 0.3288, 0.9978], ["Ga", 0.3313, 0.6677, 0.0017], ["Ga", 0.3322, 0.1677, 0.9996], ["Ga", 0.5032, 0.5114, 0.9988], ["Ga", 0.6681, 0.8382, 0.9975], ["Ga", 0.503, 0.0018, 0.005], ["Ga", 0.6687, 0.3323, 0.9976], ["Ga", 0.8315, 0.6602, 0.0016], ["Ga", 0.8318, 0.1661, 0.9994], ["N", 0.1645, 0.6678, 0.0148], ["N", 0.3354, 0.006, 0.0161], ["N", 0.1602, 0.1604, 0.0125], ["N", 0.3287, 0.496, 0.0133], ["N", 0.5002, 0.832, 0.0153], ["N", 0.5016, 0.3388, 0.0113], ["N", 0.6689, 0.6729, 0.0145], ["N", 0.8296, 0.0019, 0.0146], ["N", 0.6716, 0.1719, 0.0156], ["N", 0.8327, 0.4939, 0.0147], ["N", 0.0014, 0.8299, 0.0148], ["N", 0.0001, 0.331, 0.0135], ["Ga", 0.1663, 0.6667, 0.0582], ["Ga", 0.3333, 0.0011, 0.0588], ["Ga", 0.1655, 0.1657, 0.0569], ["Ga", 0.3326, 0.4987, 0.0572], ["Ga", 0.501, 0.8327, 0.0582], ["Ga", 0.5011, 0.3346, 0.0565], ["Ga", 0.6668, 0.6682, 0.0575], ["Ga", 0.832, 1.0, 0.0577], ["Ga", 0.6689, 0.1689, 0.0582], ["Ga", 0.8329, 0.4986, 0.0578], ["Ga", 0.0001, 0.833, 0.058], ["Ga", 0.0, 0.3324, 0.0573], ["N", 0.0, 0.5, 0.072], ["N", 0.1667, 0.8333, 0.072], ["N", 0.0, 0.0, 0.072], ["N", 0.1667, 0.3333, 0.072], ["N", 0.3333, 0.6667, 0.072], ["N", 0.3333, 0.1667, 0.072], ["N", 0.5, 0.5, 0.072], ["N", 0.6667, 0.8333, 0.072], ["N", 0.5, 0.0, 0.072], ["N", 0.6667, 0.3333, 0.072], ["N", 0.8333, 0.6667, 0.072], ["N", 0.8333, 0.1667, 0.072], ["Ga", 0.0, 0.5, 0.1156], ["Ga", 0.1667, 0.8333, 0.1156], ["Ga", 0.0, 0.0, 0.1156], ["Ga", 0.1667, 0.3333, 0.1156], ["Ga", 0.3333, 0.6667, 0.1156], ["Ga", 0.3333, 0.1667, 0.1156], ["Ga", 0.5, 0.5, 0.1156], ["Ga", 0.6667, 0.8333, 0.1156], ["Ga", 0.5, 0.0, 0.1156], ["Ga", 0.6667, 0.3333, 0.1156], ["Ga", 0.8333, 0.6667, 0.1156], ["Ga", 0.8333, 0.1667, 0.1156], ["N", 0.1667, 0.6667, 0.1298], ["N", 0.3333, 1.0, 0.1298], ["N", 0.1667, 0.1667, 0.1298], ["N", 0.3333, 0.5, 0.1298], ["N", 0.5, 0.8333, 0.1298], ["N", 0.5, 0.3333, 0.1298], ["N", 0.6667, 0.6667, 0.1298], ["N", 0.8333, 1.0, 0.1298], ["N", 0.6667, 0.1667, 0.1298], ["N", 0.8333, 0.5, 0.1298], ["N", 0.0, 0.8333, 0.1298], ["N", 1.0, 0.3333, 0.1298], ["Ga", 0.1667, 0.6667, 0.1734], ["Ga", 0.3333, 1.0, 0.1734], ["Ga", 0.1667, 0.1667, 0.1734], ["Ga", 0.3333, 0.5, 0.1734], ["Ga", 0.5, 0.8333, 0.1734], ["Ga", 0.5, 0.3333, 0.1734], ["Ga", 0.6667, 0.6667, 0.1734], ["Ga", 0.8333, 1.0, 0.1734], ["Ga", 0.6667, 0.1667, 0.1734], ["Ga", 0.8333, 0.5, 0.1734], ["Ga", 0.0, 0.8333, 0.1734], ["Ga", 1.0, 0.3333, 0.1734], ["N", 0.0, 0.5, 0.1876], ["N", 0.1667, 0.8333, 0.1876], ["N", 0.0, 0.0, 0.1876], ["N", 0.1667, 0.3333, 0.1876], ["N", 0.3333, 0.6667, 0.1876], ["N", 0.3333, 0.1667, 0.1876], ["N", 0.5, 0.5, 0.1876], ["N", 0.6667, 0.8333, 0.1876], ["N", 0.5, 0.0, 0.1876], ["N", 0.6667, 0.3333, 0.1876], ["N", 0.8333, 0.6667, 0.1876], ["N", 0.8333, 0.1667, 0.1876], ["Ga", 0.0, 0.5, 0.2312], ["Ga", 0.1667, 0.8333, 0.2312], ["Ga", 0.0, 0.0, 0.2312], ["Ga", 0.1667, 0.3333, 0.2312], ["Ga", 0.3333, 0.6667, 0.2312], ["Ga", 0.3333, 0.1667, 0.2312], ["Ga", 0.5, 0.5, 0.2312], ["Ga", 0.6667, 0.8333, 0.2312], ["Ga", 0.5, 0.0, 0.2312], ["Ga", 0.6667, 0.3333, 0.2312], ["Ga", 0.8333, 0.6667, 0.2312], ["Ga", 0.8333, 0.1667, 0.2312], ["N", 0.1667, 0.6667, 0.2455], ["N", 0.3333, 1.0, 0.2455], ["N", 0.1667, 0.1667, 0.2455], ["N", 0.3333, 0.5, 0.2455], ["N", 0.5, 0.8333, 0.2455], ["N", 0.5, 0.3333, 0.2455], ["N", 0.6667, 0.6667, 0.2455], ["N", 0.8333, 1.0, 0.2455], ["N", 0.6667, 0.1667, 0.2455], ["N", 0.8333, 0.5, 0.2455], ["N", 0.0, 0.8333, 0.2455], ["N", 1.0, 0.3333, 0.2455], ["H", 0.3333, 1.0, 0.2682], ["H", 0.1667, 0.1667, 0.2682], ["H", 0.3333, 0.5, 0.2682], ["H", 0.5, 0.8333, 0.2682], ["H", 0.6667, 0.6667, 0.2682], ["H", 0.6667, 0.1667, 0.2682], ["H", 0.8333, 0.5, 0.2682], ["H", 0.0, 0.8333, 0.2682], ["H", 1.0, 0.3333, 0.2682], ["O", 0.9591, 0.082, 0.7455], ["Hf", 0.226, 0.6936, 0.6914], ["Be", 0.4762, 0.4244, 0.7718], ["O", 0.3525, 0.7277, 0.6577], ["Be", 0.6314, 0.665, 0.6766], ["Be", 0.7122, 0.1138, 0.8912], ["O", 0.3295, 0.6754, 0.8618], ["O", 0.4911, 0.3329, 0.7087], ["O", 0.8733, 0.164, 0.9023], ["Be", 0.7566, 0.415, 0.9303], ["Hf", 0.2687, 0.98, 0.8639], ["O", 0.1012, 0.5653, 0.811], ["O", 0.3851, 0.395, 0.9125], ["O", 0.546, 0.9898, 0.6645], ["O", 0.5232, 0.0454, 0.9657], ["O", 0.4557, 0.9948, 0.8576], ["O", 0.1756, 0.1959, 0.7131], ["O", 0.2582, 0.5221, 0.7016], ["O", 0.59, 0.0887, 0.9146], ["Hf", 0.5821, 0.5691, 0.9192], ["Be", 0.8519, 0.3784, 0.8767], ["O", 0.7202, 0.2103, 0.8621], ["Hf", 0.5412, 0.5549, 0.8296], ["Be", 0.3909, 0.5704, 0.7629], ["O", 0.3178, 0.1532, 0.9576], ["O", 0.9054, 0.1245, 0.8458], ["O", 0.8512, 0.1863, 0.6643], ["Hf", 0.8148, 0.9736, 0.9276], ["Hf", 0.3803, 0.0224, 0.9366], ["O", 0.3364, 0.6875, 0.9608], ["Hf", 0.4772, 0.8889, 0.7482], ["O", 0.5971, 0.3896, 0.7624], ["O", 0.3308, 0.6662, 0.763], ["O", 0.7113, 0.4997, 0.9089], ["Be", 0.2799, 0.3264, 0.8186], ["O", 0.9836, 0.3646, 0.8613], ["Hf", 0.125, 0.2544, 0.758], ["O", 0.0332, 0.4991, 0.9594], ["O", 0.897, 0.9075, 0.9645], ["O", 0.8561, 0.3821, 0.912], ["Be", 0.6558, 0.7522, 0.7852], ["O", 0.0226, 0.0291, 0.6635], ["Hf", 0.1653, 0.9956, 0.6937], ["Hf", 0.7938, 0.8826, 0.7364], ["Be", 0.959, 0.839, 0.7847], ["O", 0.8079, 0.7823, 0.7731], ["O", 0.4222, 0.3516, 0.8047], ["Be", 0.5762, 0.1403, 0.8444], ["O", 0.1335, 0.7818, 0.857], ["O", 0.6952, 0.7113, 0.7102], ["O", 0.5706, 0.0758, 0.7302], ["O", 0.6941, 0.516, 0.8247], ["O", 0.2641, 0.1086, 0.8348], ["O", 0.14, 0.301, 0.9557], ["O", 0.6829, 0.3113, 0.9565], ["Hf", 0.3379, 0.3907, 0.6986], ["Hf", 0.9406, 0.4316, 0.7341], ["O", 0.2187, 0.8625, 0.9609], ["Be", 0.4825, 0.7112, 0.9493], ["O", 0.5416, 0.1992, 0.8161], ["O", 0.9569, 0.8814, 0.7099], ["O", 0.4623, 0.6826, 0.913], ["Be", 0.6116, 0.3537, 0.7295], ["Be", 0.9718, 0.419, 0.7943], ["O", 0.2913, 0.0848, 0.9018], ["O", 0.2454, 0.9657, 0.7279], ["O", 0.6313, 0.8598, 0.7637], ["Be", 0.8374, 0.7519, 0.6938], ["Hf", 0.8844, 0.6759, 0.8886], ["O", 0.0053, 0.32, 0.7101], ["O", 0.4251, 0.8063, 0.7081], ["Be", 0.9871, 0.226, 0.8743], ["O", 0.6337, 0.8516, 0.9567], ["Be", 0.1557, 0.0825, 0.8059], ["O", 0.3189, 0.4388, 0.8424], ["Be", 0.485, 0.2554, 0.6799], ["Be", 0.387, 0.1824, 0.8066], ["O", 0.2679, 0.0986, 0.781], ["Be", 0.664, 0.1549, 0.9476], ["Hf", 0.3156, 0.4962, 0.8851], ["O", 0.49, 0.509, 0.6671], ["O", 0.3241, 0.8493, 0.9099], ["Hf", 0.1076, 0.5898, 0.8549], ["O", 0.0407, 0.3762, 0.767], ["O", 0.7464, 0.3432, 0.7187], ["O", 0.3299, 0.8889, 0.7747], ["O", 0.9106, 0.841, 0.8659], ["O", 0.0653, 0.5205, 0.6676], ["O", 0.3427, 0.4176, 0.7486], ["O", 0.6624, 0.7728, 0.8218], ["Be", 0.501, 0.8292, 0.6739], ["O", 0.822, 0.1602, 0.9565], ["O", 0.1484, 0.2305, 0.8009], ["Hf", 0.0016, 0.3389, 0.9285], ["O", 0.1603, 0.3227, 0.6657], ["O", 0.1686, 0.8354, 0.6693], ["O", 0.5119, 0.5767, 0.96], ["O", 0.0185, 0.0485, 0.9192], ["O", 0.9024, 0.5333, 0.8639], ["O", 0.8947, 0.4901, 0.7735], ["Hf", 0.7036, 0.3807, 0.7986], ["Hf", 0.85, 0.9269, 0.8376], ["O", 0.0291, 0.7188, 0.9166], ["O", 0.521, 0.5913, 0.7822], ["Hf", 0.6775, 0.1415, 0.6925], ["O", 0.1559, 0.5357, 0.905], ["O", 0.7668, 0.0168, 0.707], ["O", 0.8379, 0.3063, 0.8106], ["O", 0.7885, 0.6748, 0.6647], ["O", 0.1339, 0.2988, 0.8939], ["O", 0.6144, 0.7889, 0.663], ["Hf", 0.4736, 0.8423, 0.8857], ["Be", 0.1156, 0.4211, 0.6832], ["O", 0.3321, 0.1647, 0.6673], ["Hf", 0.969, 0.1327, 0.6929], ["Hf", 0.1688, 0.681, 0.9372], ["Be", 0.2374, 0.9637, 0.7636], ["O", 0.6147, 0.2615, 0.6654], ["O", 0.8148, 0.6282, 0.9619], ["Hf", 0.2092, 0.2007, 0.925], ["Hf", 0.1615, 0.6923, 0.7738], ["Be", 0.8514, 0.7662, 0.9489], ["O", 0.6821, 0.9391, 0.8869], ["Be", 0.8566, 0.2416, 0.8398], ["O", 0.0936, 0.6309, 0.7298], ["O", 0.777, 0.7631, 0.9181], ["O", 0.9973, 0.9564, 0.8086], ["O", 0.5457, 0.5821, 0.8735], ["O", 0.078, 0.8162, 0.7747]]}, "structure_after_r2scan": {"lattice_angstrom": [[9.567, 5.524, 0.0], [-9.567, 5.524, 0.0], [0.0, 0.0, 44.933]], "sites_fractional": [["Ga", 0.0077, 0.5, 0.627], ["Ga", 0.1682, 0.8313, 0.6261], ["Ga", 0.0012, 1.0, 0.6232], ["Ga", 0.1668, 0.3304, 0.6238], ["Ga", 0.336, 0.6701, 0.6195], ["Ga", 0.3328, 0.1648, 0.6247], ["Ga", 0.4992, 0.5013, 0.6249], ["Ga", 0.6621, 0.8281, 0.6237], ["Ga", 0.5056, 0.9978, 0.6243], ["Ga", 0.6632, 0.3252, 0.6257], ["Ga", 0.8301, 0.6659, 0.6256], ["Ga", 0.8354, 0.167, 0.6234], ["N", 0.1635, 0.6665, 0.6095], ["N", 0.3358, 0.9985, 0.6117], ["N", 0.1694, 0.1664, 0.6094], ["N", 0.3323, 0.4983, 0.6099], ["N", 0.5041, 0.8362, 0.6072], ["N", 0.5001, 0.3333, 0.6112], ["N", 0.6652, 0.6631, 0.6092], ["N", 0.8323, 0.9972, 0.6106], ["N", 0.6691, 0.1658, 0.6094], ["N", 0.8348, 0.4966, 0.6138], ["N", 0.001, 0.8311, 0.6112], ["N", 0.0026, 0.3344, 0.6101], ["Ga", 0.165, 0.6667, 0.5665], ["Ga", 0.3337, 0.9994, 0.5674], ["Ga", 0.1674, 0.1669, 0.5664], ["Ga", 0.3335, 0.4992, 0.5664], ["Ga", 0.5016, 0.8348, 0.5653], ["Ga", 0.5002, 0.3336, 0.5673], ["Ga", 0.6663, 0.6662, 0.5665], ["Ga", 0.8326, 0.9993, 0.5668], ["Ga", 0.6668, 0.1665, 0.5665], ["Ga", 0.8338, 0.4994, 0.5683], ["Ga", 0.0001, 0.8326, 0.5673], ["Ga", 0.0006, 0.3342, 0.5668], ["N", 0.0, 0.5, 0.5524], ["N", 0.1667, 0.8333, 0.5524], ["N", 0.0, 0.0, 0.5524], ["N", 0.1667, 0.3333, 0.5524], ["N", 0.3333, 0.6667, 0.5524], ["N", 0.3333, 0.1667, 0.5524], ["N", 0.5, 0.5, 0.5524], ["N", 0.6667, 0.8333, 0.5524], ["N", 0.5, 0.0, 0.5524], ["N", 0.6667, 0.3333, 0.5524], ["N", 0.8333, 0.6667, 0.5524], ["N", 0.8333, 0.1667, 0.5524], ["Ga", 0.0, 0.5, 0.5088], ["Ga", 0.1667, 0.8333, 0.5088], ["Ga", 0.0, 0.0, 0.5088], ["Ga", 0.1667, 0.3333, 0.5088], ["Ga", 0.3333, 0.6667, 0.5088], ["Ga", 0.3333, 0.1667, 0.5088], ["Ga", 0.5, 0.5, 0.5088], ["Ga", 0.6667, 0.8333, 0.5088], ["Ga", 0.5, 0.0, 0.5088], ["Ga", 0.6667, 0.3333, 0.5088], ["Ga", 0.8333, 0.6667, 0.5088], ["Ga", 0.8333, 0.1667, 0.5088], ["N", 0.1667, 0.6667, 0.4946], ["N", 0.3333, 1.0, 0.4946], ["N", 0.1667, 0.1667, 0.4946], ["N", 0.3333, 0.5, 0.4946], ["N", 0.5, 0.8333, 0.4946], ["N", 0.5, 0.3333, 0.4946], ["N", 0.6667, 0.6667, 0.4946], ["N", 0.8333, 1.0, 0.4946], ["N", 0.6667, 0.1667, 0.4946], ["N", 0.8333, 0.5, 0.4946], ["N", 0.0, 0.8333, 0.4946], ["N", 1.0, 0.3333, 0.4946], ["Ga", 0.1667, 0.6667, 0.451], ["Ga", 0.3333, 1.0, 0.451], ["Ga", 0.1667, 0.1667, 0.451], ["Ga", 0.3333, 0.5, 0.451], ["Ga", 0.5, 0.8333, 0.451], ["Ga", 0.5, 0.3333, 0.451], ["Ga", 0.6667, 0.6667, 0.451], ["Ga", 0.8333, 1.0, 0.451], ["Ga", 0.6667, 0.1667, 0.451], ["Ga", 0.8333, 0.5, 0.451], ["Ga", 0.0, 0.8333, 0.451], ["Ga", 1.0, 0.3333, 0.451], ["N", 0.0, 0.5, 0.4368], ["N", 0.1667, 0.8333, 0.4368], ["N", 0.0, 0.0, 0.4368], ["N", 0.1667, 0.3333, 0.4368], ["N", 0.3333, 0.6667, 0.4368], ["N", 0.3333, 0.1667, 0.4368], ["N", 0.5, 0.5, 0.4368], ["N", 0.6667, 0.8333, 0.4368], ["N", 0.5, 0.0, 0.4368], ["N", 0.6667, 0.3333, 0.4368], ["N", 0.8333, 0.6667, 0.4368], ["N", 0.8333, 0.1667, 0.4368], ["Ga", 0.0, 0.5, 0.3932], ["Ga", 0.1667, 0.8333, 0.3932], ["Ga", 0.0, 0.0, 0.3932], ["Ga", 0.1667, 0.3333, 0.3932], ["Ga", 0.3333, 0.6667, 0.3932], ["Ga", 0.3333, 0.1667, 0.3932], ["Ga", 0.5, 0.5, 0.3932], ["Ga", 0.6667, 0.8333, 0.3932], ["Ga", 0.5, 0.0, 0.3932], ["Ga", 0.6667, 0.3333, 0.3932], ["Ga", 0.8333, 0.6667, 0.3932], ["Ga", 0.8333, 0.1667, 0.3932], ["N", 0.1667, 0.6667, 0.379], ["N", 0.3333, 1.0, 0.379], ["N", 0.1667, 0.1667, 0.379], ["N", 0.3333, 0.5, 0.379], ["N", 0.5, 0.8333, 0.379], ["N", 0.5, 0.3333, 0.379], ["N", 0.6667, 0.6667, 0.379], ["N", 0.8333, 1.0, 0.379], ["N", 0.6667, 0.1667, 0.379], ["N", 0.8333, 0.5, 0.379], ["N", 0.0, 0.8333, 0.379], ["N", 1.0, 0.3333, 0.379], ["H", 0.3333, 1.0, 0.3563], ["H", 0.1667, 0.1667, 0.3563], ["H", 0.3333, 0.5, 0.3563], ["H", 0.5, 0.8333, 0.3563], ["H", 0.6667, 0.6667, 0.3563], ["H", 0.6667, 0.1667, 0.3563], ["H", 0.8333, 0.5, 0.3563], ["H", 0.0, 0.8333, 0.3563], ["H", 1.0, 0.3333, 0.3563], ["Ga", 0.0, 0.4993, 0.0005], ["Ga", 0.1725, 0.8406, 0.0013], ["Ga", 0.9861, 0.9888, 0.0004], ["Ga", 0.1624, 0.3291, 0.9976], ["Ga", 0.3311, 0.6683, 0.0014], ["Ga", 0.3316, 0.1677, 0.9992], ["Ga", 0.5025, 0.5115, 0.9987], ["Ga", 0.6676, 0.8385, 0.9973], ["Ga", 0.5023, 0.0026, 0.0049], ["Ga", 0.6687, 0.3341, 0.9985], ["Ga", 0.8342, 0.6625, 0.0012], ["Ga", 0.8305, 0.1667, 0.9995], ["N", 0.1645, 0.6686, 0.0145], ["N", 0.3349, 0.0065, 0.0158], ["N", 0.1599, 0.1611, 0.0123], ["N", 0.3284, 0.4965, 0.0132], ["N", 0.4996, 0.8326, 0.0152], ["N", 0.5004, 0.339, 0.0115], ["N", 0.6696, 0.6731, 0.014], ["N", 0.8282, 0.0026, 0.0149], ["N", 0.6709, 0.1726, 0.0158], ["N", 0.8335, 0.4958, 0.0148], ["N", 0.0024, 0.8325, 0.0147], ["N", 0.9999, 0.332, 0.0134], ["Ga", 0.1662, 0.6669, 0.0579], ["Ga", 0.333, 0.001, 0.0586], ["Ga", 0.1654, 0.1658, 0.0568], ["Ga", 0.3324, 0.4988, 0.0571], ["Ga", 0.5009, 0.8328, 0.0581], ["Ga", 0.5006, 0.3345, 0.0565], ["Ga", 0.667, 0.6683, 0.0572], ["Ga", 0.8316, 0.0001, 0.0577], ["Ga", 0.6687, 0.1687, 0.0583], ["Ga", 0.8332, 0.499, 0.0578], ["Ga", 0.0004, 0.8333, 0.0579], ["Ga", 0.9999, 0.3326, 0.0572], ["N", 0.0, 0.5, 0.072], ["N", 0.1667, 0.8333, 0.072], ["N", 0.0, 0.0, 0.072], ["N", 0.1667, 0.3333, 0.072], ["N", 0.3333, 0.6667, 0.072], ["N", 0.3333, 0.1667, 0.072], ["N", 0.5, 0.5, 0.072], ["N", 0.6667, 0.8333, 0.072], ["N", 0.5, 0.0, 0.072], ["N", 0.6667, 0.3333, 0.072], ["N", 0.8333, 0.6667, 0.072], ["N", 0.8333, 0.1667, 0.072], ["Ga", 0.0, 0.5, 0.1156], ["Ga", 0.1667, 0.8333, 0.1156], ["Ga", 0.0, 0.0, 0.1156], ["Ga", 0.1667, 0.3333, 0.1156], ["Ga", 0.3333, 0.6667, 0.1156], ["Ga", 0.3333, 0.1667, 0.1156], ["Ga", 0.5, 0.5, 0.1156], ["Ga", 0.6667, 0.8333, 0.1156], ["Ga", 0.5, 0.0, 0.1156], ["Ga", 0.6667, 0.3333, 0.1156], ["Ga", 0.8333, 0.6667, 0.1156], ["Ga", 0.8333, 0.1667, 0.1156], ["N", 0.1667, 0.6667, 0.1298], ["N", 0.3333, 1.0, 0.1298], ["N", 0.1667, 0.1667, 0.1298], ["N", 0.3333, 0.5, 0.1298], ["N", 0.5, 0.8333, 0.1298], ["N", 0.5, 0.3333, 0.1298], ["N", 0.6667, 0.6667, 0.1298], ["N", 0.8333, 1.0, 0.1298], ["N", 0.6667, 0.1667, 0.1298], ["N", 0.8333, 0.5, 0.1298], ["N", 0.0, 0.8333, 0.1298], ["N", 1.0, 0.3333, 0.1298], ["Ga", 0.1667, 0.6667, 0.1734], ["Ga", 0.3333, 1.0, 0.1734], ["Ga", 0.1667, 0.1667, 0.1734], ["Ga", 0.3333, 0.5, 0.1734], ["Ga", 0.5, 0.8333, 0.1734], ["Ga", 0.5, 0.3333, 0.1734], ["Ga", 0.6667, 0.6667, 0.1734], ["Ga", 0.8333, 1.0, 0.1734], ["Ga", 0.6667, 0.1667, 0.1734], ["Ga", 0.8333, 0.5, 0.1734], ["Ga", 0.0, 0.8333, 0.1734], ["Ga", 1.0, 0.3333, 0.1734], ["N", 0.0, 0.5, 0.1876], ["N", 0.1667, 0.8333, 0.1876], ["N", 0.0, 0.0, 0.1876], ["N", 0.1667, 0.3333, 0.1876], ["N", 0.3333, 0.6667, 0.1876], ["N", 0.3333, 0.1667, 0.1876], ["N", 0.5, 0.5, 0.1876], ["N", 0.6667, 0.8333, 0.1876], ["N", 0.5, 0.0, 0.1876], ["N", 0.6667, 0.3333, 0.1876], ["N", 0.8333, 0.6667, 0.1876], ["N", 0.8333, 0.1667, 0.1876], ["Ga", 0.0, 0.5, 0.2312], ["Ga", 0.1667, 0.8333, 0.2312], ["Ga", 0.0, 0.0, 0.2312], ["Ga", 0.1667, 0.3333, 0.2312], ["Ga", 0.3333, 0.6667, 0.2312], ["Ga", 0.3333, 0.1667, 0.2312], ["Ga", 0.5, 0.5, 0.2312], ["Ga", 0.6667, 0.8333, 0.2312], ["Ga", 0.5, 0.0, 0.2312], ["Ga", 0.6667, 0.3333, 0.2312], ["Ga", 0.8333, 0.6667, 0.2312], ["Ga", 0.8333, 0.1667, 0.2312], ["N", 0.1667, 0.6667, 0.2455], ["N", 0.3333, 1.0, 0.2455], ["N", 0.1667, 0.1667, 0.2455], ["N", 0.3333, 0.5, 0.2455], ["N", 0.5, 0.8333, 0.2455], ["N", 0.5, 0.3333, 0.2455], ["N", 0.6667, 0.6667, 0.2455], ["N", 0.8333, 1.0, 0.2455], ["N", 0.6667, 0.1667, 0.2455], ["N", 0.8333, 0.5, 0.2455], ["N", 0.0, 0.8333, 0.2455], ["N", 1.0, 0.3333, 0.2455], ["H", 0.3333, 1.0, 0.2682], ["H", 0.1667, 0.1667, 0.2682], ["H", 0.3333, 0.5, 0.2682], ["H", 0.5, 0.8333, 0.2682], ["H", 0.6667, 0.6667, 0.2682], ["H", 0.6667, 0.1667, 0.2682], ["H", 0.8333, 0.5, 0.2682], ["H", 0.0, 0.8333, 0.2682], ["H", 1.0, 0.3333, 0.2682], ["O", 0.9601, 0.0803, 0.7453], ["Hf", 0.2266, 0.6921, 0.6914], ["Be", 0.478, 0.4213, 0.7709], ["O", 0.3521, 0.725, 0.6576], ["Be", 0.6332, 0.6634, 0.6765], ["Be", 0.703, 0.1156, 0.8921], ["O", 0.3238, 0.6632, 0.8597], ["O", 0.4925, 0.3299, 0.7083], ["O", 0.8672, 0.1638, 0.9024], ["Be", 0.7556, 0.4157, 0.9306], ["Hf", 0.2669, 0.9867, 0.8618], ["O", 0.0953, 0.5594, 0.8112], ["O", 0.3795, 0.3889, 0.9118], ["O", 0.5441, 0.9868, 0.6645], ["O", 0.5212, 0.0473, 0.9658], ["O", 0.4514, 0.9953, 0.8572], ["O", 0.1754, 0.1912, 0.7127], ["O", 0.2608, 0.5198, 0.7009], ["O", 0.5897, 0.1118, 0.9153], ["Hf", 0.5738, 0.5654, 0.918], ["Be", 0.8507, 0.3792, 0.8767], ["O", 0.7168, 0.2084, 0.862], ["Hf", 0.5369, 0.5485, 0.8287], ["Be", 0.3929, 0.5659, 0.7623], ["O", 0.3163, 0.1528, 0.9571], ["O", 0.9008, 0.1177, 0.8458], ["O", 0.8519, 0.1866, 0.6644], ["Hf", 0.8074, 0.9746, 0.9279], ["Hf", 0.3832, 0.0257, 0.9354], ["O", 0.3342, 0.6843, 0.9605], ["Hf", 0.4786, 0.8841, 0.7482], ["O", 0.6002, 0.3887, 0.7615], ["O", 0.3302, 0.6588, 0.7626], ["O", 0.7073, 0.4989, 0.9098], ["Be", 0.2806, 0.3007, 0.8203], ["O", 0.9785, 0.3611, 0.8613], ["Hf", 0.1243, 0.2575, 0.7565], ["O", 0.0334, 0.4999, 0.9591], ["O", 0.8891, 0.9096, 0.965], ["O", 0.8557, 0.3851, 0.9121], ["Be", 0.6571, 0.7489, 0.785], ["O", 0.0217, 0.026, 0.6635], ["Hf", 0.166, 0.993, 0.694], ["Hf", 0.7966, 0.8814, 0.7363], ["Be", 0.9627, 0.8332, 0.7838], ["O", 0.8109, 0.7806, 0.7732], ["O", 0.4264, 0.3471, 0.8033], ["Be", 0.575, 0.138, 0.8442], ["O", 0.1454, 0.7884, 0.8535], ["O", 0.6956, 0.7086, 0.7103], ["O", 0.5733, 0.0712, 0.7304], ["O", 0.6928, 0.5132, 0.8244], ["O", 0.266, 0.1271, 0.8344], ["O", 0.1361, 0.2979, 0.9556], ["O", 0.6865, 0.3176, 0.9577], ["Hf", 0.3384, 0.3862, 0.6976], ["Hf", 0.9395, 0.429, 0.7338], ["O", 0.2184, 0.8613, 0.9604], ["Be", 0.4791, 0.7087, 0.9486], ["O", 0.5429, 0.196, 0.8156], ["O", 0.9589, 0.8767, 0.71], ["O", 0.4563, 0.6772, 0.9121], ["Be", 0.6135, 0.3518, 0.7289], ["Be", 0.969, 0.4169, 0.7942], ["O", 0.2817, 0.0777, 0.9009], ["O", 0.248, 0.96, 0.7273], ["O", 0.633, 0.8559, 0.7636], ["Be", 0.838, 0.7481, 0.6941], ["Hf", 0.8778, 0.6746, 0.8895], ["O", 0.0114, 0.3197, 0.7108], ["O", 0.4252, 0.8037, 0.708], ["Be", 0.9797, 0.2206, 0.8744], ["O", 0.6279, 0.849, 0.9565], ["Be", 0.1601, 0.08, 0.8034], ["O", 0.3174, 0.4223, 0.8422], ["Be", 0.4864, 0.2553, 0.6793], ["Be", 0.395, 0.1821, 0.8048], ["O", 0.2763, 0.0875, 0.7814], ["Be", 0.6614, 0.1625, 0.9482], ["Hf", 0.3084, 0.4861, 0.8838], ["O", 0.4919, 0.5072, 0.6667], ["O", 0.33, 0.8485, 0.9101], ["Hf", 0.1032, 0.5906, 0.855], ["O", 0.0385, 0.3763, 0.767], ["O", 0.746, 0.3391, 0.7181], ["O", 0.3306, 0.88, 0.7745], ["O", 0.9054, 0.836, 0.8648], ["O", 0.0658, 0.5179, 0.6677], ["O", 0.3455, 0.4148, 0.7477], ["O", 0.6624, 0.7699, 0.8214], ["Be", 0.4996, 0.8258, 0.6739], ["O", 0.8177, 0.1595, 0.9567], ["O", 0.1535, 0.2255, 0.7981], ["Hf", 0.9996, 0.3385, 0.9281], ["O", 0.1596, 0.3197, 0.6654], ["O", 0.1693, 0.8343, 0.6688], ["O", 0.5108, 0.5736, 0.9595], ["O", 0.0112, 0.045, 0.9193], ["O", 0.8993, 0.5346, 0.8641], ["O", 0.8941, 0.4885, 0.7732], ["Hf", 0.7041, 0.38, 0.7981], ["Hf", 0.8541, 0.9242, 0.8351], ["O", 0.0374, 0.7213, 0.913], ["O", 0.5227, 0.5883, 0.7815], ["Hf", 0.6764, 0.1374, 0.6924], ["O", 0.1538, 0.5337, 0.9043], ["O", 0.7678, 0.014, 0.7067], ["O", 0.8358, 0.3026, 0.8104], ["O", 0.7895, 0.6726, 0.6648], ["O", 0.1272, 0.2921, 0.8937], ["O", 0.614, 0.7865, 0.6631], ["Hf", 0.4625, 0.8305, 0.8837], ["Be", 0.1182, 0.42, 0.6832], ["O", 0.3325, 0.1673, 0.667], ["Hf", 0.9696, 0.1318, 0.6924], ["Hf", 0.1684, 0.681, 0.9367], ["Be", 0.2403, 0.9545, 0.7631], ["O", 0.6143, 0.2589, 0.6649], ["O", 0.8366, 0.6406, 0.9614], ["Hf", 0.2028, 0.1948, 0.9247], ["Hf", 0.1614, 0.6835, 0.7737], ["Be", 0.8492, 0.7707, 0.949], ["O", 0.6671, 0.9412, 0.8898], ["Be", 0.8532, 0.2386, 0.8398], ["O", 0.0943, 0.626, 0.7294], ["O", 0.7729, 0.7624, 0.9183], ["O", 0.0058, 0.9523, 0.8077], ["O", 0.5423, 0.5795, 0.8725], ["O", 0.0803, 0.8099, 0.7735]]}, "definitions": "The barrier for holes is the channel's valence edge less the insulator's, and that for electrons is the insulator's conduction edge less the channel's. By our own rule, the glass's valence edge passes over one filled level for every 20 anions, which in oxides usually puts it 0.2 to 0.7 eV under the highest, and with nitrogen can put it further. Its conduction edge passes over up to as many empty levels that are spread over fewer than ten atoms.", "run_times": ["r²SCAN and HSE06 on the channel's crystal (4 atoms): 11 s on 16 vCPUs (Intel Xeon).", "melt, quench and vibrations of the glass with PET-MAD, 6 runs (115 atoms): 3,082 to 3,896 s each on 4 vCPUs (AMD EPYC).", "r²SCAN relaxation of the glass in the DFT code, 6 runs (115 atoms): 161 to 520 s each on 16 vCPUs (AMD EPYC, Intel Xeon).", "levels of the glass in the DFT code, once with HSE06 and twice with dielectric-dependent PBE0, 6 runs (115 atoms): 367 to 739 s each on 16 vCPUs (AMD EPYC, Intel Xeon).", "melt and quench of the insulator on the channel with PET-MAD, 10 runs (297 atoms): 761 to 1,941 s each on 16 vCPUs (AMD EPYC, Intel Xeon).", "r²SCAN relaxation of the stack in the DFT code, 10 runs (387 atoms): 468 to 1,566 s each on 16 vCPUs (AMD EPYC, Intel Xeon)."]}